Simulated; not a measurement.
{"formula": "Na2BeB2O5", "space_group": "C2/c", "property": "point defect", "of": {"defect": "interstitial B"}, "method": {"name": "HSE06 supercell at one k-point, with the atoms held where r²SCAN left them after a search in PBEsol, and corrected for its size", "program": "VASP 6.6.1, with our DFT code for the band gap and the permittivities, and pydefect 0.10.1 for the correction"}, "notes": ["VASP then ran HSE06 on six of the defect's structures and on the perfect cell, with the atoms held. Those are the states that were stable in r²SCAN or might become so, and the hybrid hasn't tested any other charge. The valence-band top is the perfect cell's highest level, moved by r²SCAN's step from its k-point to the true top, and the gap of 6.8 eV is HSE06's by our DFT code.", "The remaining notes are on the crystal's structure and ground state.", "The gap in r²SCAN is typically 20 to 30% too narrow, by our tests."], "caution": "Some of these results are doubtful; see the notes after them.", "structure": {"cell": {"a": 5.782, "b": 8.143, "c": 8.868, "beta": 100.28}, "sites": [["Na", "8f", 0.0148, 0.1948, 0.0749], ["Be", "4e", 0, 0.7904, 0.25], ["B", "8f", 0.1652, 0.4928, 0.6768], ["O", "4e", 0, 0.4267, 0.25], ["O", "8f", 0.1559, 0.3277, 0.6588], ["O", "8f", 0.1697, 0.0888, 0.8722]], "relaxed_in": "r²SCAN", "starting_structure": "a measured one from the Crystallography Open Database"}, "values": {"host_band_gap_eV": 6.76, "stable_charges": [3, 1, 0, -1], "further_charges_may_be_stable": true, "transition_levels": [{"charges": "+3/+1", "above_valence_band_eV": 3.36, "below_conduction_band_eV": 3.4}, {"charges": "+1/0", "above_valence_band_eV": 4.71, "below_conduction_band_eV": 2.05}, {"charges": "0/-1", "above_valence_band_eV": 4.94, "below_conduction_band_eV": 1.82}]}, "ground_state": {"method": "r²SCAN", "program": "our DFT code", "energy_above_hull_meV_per_atom": 0, "magnetic_order": "none"}, "notes_on_the_results": {"notes": ["Charges from +3 to −3 were calculated, in a supercell of 80 atoms whose images lie 9.7 Å apart. There, at one mean-value k-point, away from Γ, VASP relaxed about 80 defect structures with PBEsol, and then, with r²SCAN, the best at each charge that the defect held. A relaxation stops, often at its first step in the second functional, once it is predicted to gain under 4 meV more in the first or 8 meV in the second, and that gain is counted. One that runs out of steps may have up to 50 meV left. The size correction (after Kumagai and Oba) uses a static permittivity of 4.6 to 6.1 by axis.", "As the Fermi level rises through the gap, the defect's charge goes from +3 to +1, then 0, then −1. (+3/+1) lies 3.36 eV above the valence-band top and 3.40 eV below the conduction-band bottom. It takes more than one electron at once (negative U), and there the charge +2 lies 1.18 eV higher. (+1/0) lies 4.71 eV above the valence-band top and 2.05 eV below the conduction-band bottom. (0/−1) lies 4.94 eV above the valence-band top and 1.82 eV below the conduction-band bottom.", "Counting from the valence-band top, the study from r²SCAN's energies, in the same gap, has (+3/+1) at 3.22 eV; (+1/0) at 4.63 eV; (0/−1) at 4.95 eV.", "At a charge of +3, it has 4 O at 1.46 to 1.57 Å, and one Be atom has moved 2.7 Å away from it. At a charge of +1, it has 2 O at 1.32 to 1.47 Å, and one O atom has moved 1.1 Å off its site. At a charge of 0, with one unpaired electron and 47% of the atoms' spin on one B, it has 2 O at 1.38 to 1.57 Å and 1 B at 1.61 Å, and one O atom has moved 1.2 Å off its site. At a charge of −1, it has 1 O at 1.40 Å and 1 B at 1.66 Å, and 3 O atoms have moved 0.6 to 0.8 Å off their sites.", "Where this defect's charge is +3, an atom has left its site, or a carrier lies some way off, so the defect has no clear centre. The size correction's point charge is then put at whichever of several places, among the defect's parts, makes the correction largest. One point charge describes so extended a defect only roughly, so that energy and its levels are less sure.", "At charges of +3, +1, −1 and −3, 25 of the structures began with this B exchanged with a nearby Na or Be. At least one of those runs didn't settle, or rearranged the whole cell, and is left out. None of those structures led to a form of this defect that holds its charge and is clearly lower than the states that are given. Once this B has the site of one Na or Be, and that atom lies about 3.2 Å away or more, the two are taken as separate defects, and aren't counted here. In PBEsol such a pair lies below the structure that is counted, by about 0.3 eV at +3, with the Be 5.2 Å away. So there, and perhaps at other charges, the defect is only metastable. Once it has parted, its energies, levels and stable charges would be those two defects', and not these.", "Each charge's spin was chosen at a k-point that splits degenerate levels, and in PBEsol unless another came close there, so a higher one may be the true one. Only its likeliest places were calculated, so a lower one may have been missed. At a charge of +3 it has pushed one Be so far that it may have taken that atom's site, and left that atom as the interstitial. The two may then cost less apart. Only the nearest neighbours are listed, so longer bonds may be left out.", "The charge 0 is stable by only 0.12 eV, which is within this method's error, so it may not be stable at all. HSE06 often makes so wide a gap too narrow, by a few tenths of an eV or, in the widest, by over 2 eV, so levels may lie further from one edge or both than is given, and one just inside the true gap may be missed.", "The search started with this B in the crystal's open spaces, in a bond, and sharing a site with an atom of each element, though the outermost charges may have begun only in the open spaces. Where that left a charge with several likely forms, r²SCAN relaxed each, and chose among them. A lower form that none of the starts leads to isn't ruled out."], "on_the_method": {"known_error": "This sort of defect wasn't checked systematically, but donors' levels deeper than 0.1 eV were 0.3 eV from measured ones on average, and anion vacancies' 0.5 eV."}}, "run_times": {"this_property": ["Our DFT code, r²SCAN single point (20 atoms, 42 k-points): 16 s on 4 vCPUs (Intel Xeon).", "Our DFT code, HSE06 single point with band energies (20 atoms, 30 k-points, bands at 2 k-points): 78 s on 16 vCPUs (Intel Xeon).", "Our DFT code, r²SCAN single point with band energies (20 atoms, 108 k-points, bands at 4 k-points): 22 s on 4 vCPUs (Intel Xeon).", "Our DFT code, r²SCAN DFPT Γ-point phonons, permittivity and Born charges with their ground state (20 atoms, 42 k-points, further k-points of its own for the field's response): 41 s on 16 vCPUs (Intel Xeon).", "pydefect, finite-size charge corrections, 99 runs: 1 to 6 s each on 4 vCPUs, summing to 5.0 min.", "Its runs, timed or not, include those on the perfect crystal, and the semilocal search for the defect's structures."]}}